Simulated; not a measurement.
{"formula": "C11H11ClN2O", "space_group": "P2_1", "property": "band gap", "method": {"name": "HSE06, without phonons or spin–orbit coupling, but for the values that name the coupling", "program": "dft", "known_error": ""}, "notes": ["Coordinates of k are in the reciprocal axes of the conventional cell."], "structure": {"cell": {"a": 6.5, "b": 6.692, "c": 11.423, "beta": 96.3}, "sites": [["C", "2a", 0.0527, 0, 0.0051], ["C", "2a", 0.1136, 0.0103, 0.8926], ["C", "2a", 0.1714, 0.6023, 0.5408], ["C", "2a", 0.1872, 0.0692, 0.0991], ["C", "2a", 0.3065, 0.0877, 0.8726], ["C", "2a", 0.3602, 0.09, 0.7485], ["C", "2a", 0.3796, 0.1482, 0.0826], ["C", "2a", 0.3758, 0.612, 0.3882], ["C", "2a", 0.3999, 0.5992, 0.592], ["C", "2a", 0.4382, 0.1565, 0.9693], ["C", "2a", 0.4333, 0.6143, 0.273], ["H", "2a", 0.0121, 0.9549, 0.8182], ["H", "2a", 0.0968, 0.4395, 0.9798], ["H", "2a", 0.0537, 0.6303, 0.3588], ["H", "2a", 0.0853, 0.7174, 0.5822], ["H", "2a", 0.0969, 0.457, 0.5501], ["H", "2a", 0.3118, 0.6376, 0.202], ["H", "2a", 0.3422, 0.0687, 0.5201], ["H", "2a", 0.4359, 0.4767, 0.6538], ["H", "2a", 0.4455, 0.7406, 0.6351], ["H", "2a", 0.4121, 0.7201, 0.0425], ["H", "2a", 0.4811, 0.204, 0.1568], ["O", "2a", 0.2134, 0.0642, 0.667], ["N", "2a", 0.184, 0.6485, 0.4168], ["N", "2a", 0.5036, 0.5732, 0.486], ["Cl", "2a", 0.11, 0.0573, 0.2396]], "relaxed_in": "r²SCAN+rVV10", "starting_structure": "a measured one from the Crystallography Open Database"}, "values": {"band_gap_eV": 3.61, "gap_type": "direct", "valence_top_at": "zone-boundary point k = (0.5, 0, 0)", "conduction_bottom_at": "zone-boundary point k = (0.5, 0, 0)", "least_direct_gap_eV": 3.61, "band_gap_with_spin_orbit_eV": 3.61}, "ground_state": {"method": "r²SCAN+rVV10", "program": "dft", "energy_above_hull_meV_per_atom": 230, "band_gap_eV": 2.85, "magnetic_order": "none"}, "notes_on_the_results": {"notes": ["The valence bands are as high at a point near k = (0.5, 0, −0.33), to within 0.01 eV.", "Spin–orbit coupling doesn't change the gap in r²SCAN on this structure, and so is taken not to change HSE06's.", "The remaining notes are on the crystal's structure and ground state.", "Its volume ends 7% smaller than in the measured structure from which it began. The calculation leaves out thermal and zero-point expansion."]}, "run_times": {"this_property": ["HSE06 single point with band energies (52 atoms, 24 k-points, bands at 5 k-points): 52 s on 32 vCPUs (Intel Xeon).", "r²SCAN single point, 2 runs (52 atoms): 9 s (24 k-points) and 19 s (90 k-points) on 16 vCPUs.", "r²SCAN single point with band energies, 3 runs (52 atoms, 24 k-points): from 10 s (bands at 11 k-points) to 24 s (bands at 76 k-points) on 16 vCPUs (AMD EPYC), summing to 52 s.", "r²SCAN+SOC single point with band energies (52 atoms, 24 k-points, with a search for the band edges over many further k-points): 2.0 min on 16 vCPUs (AMD EPYC).", "Together these used 81 vCPU-minutes.", "Of these, the runs added for a study of the band edges with spin–orbit coupling (methods run: r²SCAN, r²SCAN+SOC) used 53 vCPU-minutes.", "A calculation may also rest on runs that weren't added for it."]}}